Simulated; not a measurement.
{"formula": "Tl2VCl4", "space_group": "I4/mmm", "property": "orbital make-up of the electronic states", "method": {"name": "r²SCAN+U+rVV10 (U = 1 eV on V), with Löwdin's projections of the states", "program": "our DFT code", "known_error": "In our tests on eleven compounds of Cr to Ni, VASP's U, which acts on other orbitals than our DFT code's, gave the d states 1 to 9 points more of the valence edge, in one made the lowest empty state another band's, and moved the d states' centre up by up to 0.4 eV and the anion's p down by up to 0.6 in the five where those were compared, while another choice of orbitals often changes a share by 10 to 60% of itself."}, "notes": ["Our DFT code projects the states on free atoms' orbitals, made orthogonal by Löwdin's method, and our own script averages over energy, so counts and shares are approximate.", "A shell's centre is the mean energy of the middle 80% of its filled states, over all its element's atoms, and its marks are the means around their 10% and 90% points. Its count includes its share of the bonds, so a formally empty shell has one too.", "Energies are from the valence-band top, and states are counted down to −17 eV. A shell may have gaps between its marks, so its centre is a mean and needn't be a level. Weight in a distant band can pull a mark far out, and the centre too.", "The U lowers the filled states of the shell that it acts on and raises the empty ones, so these figures depend on its size.", "The shares of the highest filled and the lowest empty state are means over any states that are degenerate with them. Those within 0.3 eV can differ, since a flatter band nearby can outweigh that state.", "The rest of the states lies in shells that aren't named, such as most elements' outer s, or in no orbital, as between the atoms. Most metals' empty p shells aren't projected on, so their neighbours' counts and shares take in part of that weight.", "These states are calculated without spin–orbit coupling, which would split Tl 6p.", "The remaining notes are on the crystal's structure and ground state.", "In our tests on five chlorides and bromides, the gap in r²SCAN with a U was up to 1.5 eV too narrow.", "With spin–orbit coupling a gap in r²SCAN+U+rVV10 is usually too narrow, so it needn't be nearer the real one than the gap without.", "r²SCAN+U+rVV10 can choose the wrong magnetic order, or give one to a crystal that really has none."], "structure": {"cell": {"a": 4.897, "c": 15.777}, "sites": [["Tl", "4e", 0, 0, 0.3563], ["V", "2a", 0, 0, 0], ["Cl", "4c", 0, 0.5, 0], ["Cl", "4e", 0, 0, 0.1583]], "relaxed_in": "r²SCAN+U+rVV10 (U = 1 eV on V)", "starting_structure": "a calculated one from the Alexandria database"}, "values": {"filled_shells": {"Tl 6s": {"electrons_per_atom": 2.0, "centre_eV": -4.37, "lower_mark_eV": -5.9, "upper_mark_eV": -2.0}, "Tl 6p": {"electrons_per_atom": 0.7, "centre_eV": null, "lower_mark_eV": null, "upper_mark_eV": -2.4}, "V 3d": {"electrons_per_atom": 3.6, "centre_eV": -0.98, "lower_mark_eV": -4.6, "upper_mark_eV": -0.1}, "Cl 3p": {"electrons_per_atom": 5.5, "centre_eV": -3.39, "lower_mark_eV": -5.3, "upper_mark_eV": -2.2}}, "shares_within_0.3_eV_of_the_valence_band_top_percent": {"V 3d": 84, "Cl 3p": 13, "Tl 6p": 1, "the rest": 1}, "shares_within_0.3_eV_of_the_conduction_band_bottom_percent": {"Tl 6p": 69, "V 3d": 16, "Cl 3p": 3, "Tl 6s": 1, "the rest": 10}, "shares_of_the_highest_filled_state_percent": {"V 3d": 83, "Cl 3p": 16}, "shares_of_the_lowest_empty_state_percent": {"Tl 6p": 80, "V 3d": 6, "Cl 3p": 2, "the rest": 11}}, "ground_state": {"method": "r²SCAN+U+rVV10", "program": "our DFT code", "energy_above_hull_meV_per_atom": 26, "magnetic_order": "antiferromagnetic"}, "notes_on_the_results": {"notes": ["Part of Tl 6p lies far down, among the s bands, which pull its lower mark down to −15.8 eV, and can pull its centre too, which comes out at −5.97 eV, so neither is given as a value."]}, "run_times": {"this_property": ["Our DFT code, r²SCAN+U+rVV10 single point with density of states (14 atoms, 4×4×4 k-mesh, 648-point k-mesh for the density of states, spin-polarised): 64 s on 16 vCPUs (Intel Xeon)."]}}